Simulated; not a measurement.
{"formula": "Rb2PtCl2F4", "space_group": "I4/mmm", "property": "band gap", "method": {"name": "HSE06, without phonons or spin–orbit coupling, but for the values that name the coupling", "program": "dft", "known_error": "We have no test on such crystals, and in our tests on nine compounds of Pd, Pt or Ir without moments, none an oxide, fluoride or chloride, HSE06 missed the measured gap by 0.3 eV on average, either way."}, "notes": ["If this gap lies between the filled and the empty d levels of Pt, excitations within that shell can absorb light far below it.", "The change that spin–orbit coupling makes to the gap is from HSE06 made self-consistent with it.", "Coordinates of k are in the reciprocal axes of the conventional cell."], "structure": {"cell": {"a": 6.714, "c": 8.211}, "sites": [["Rb", "4d", 0, 0.5, 0.25], ["Pt", "2a", 0, 0, 0], ["Cl", "4e", 0, 0, 0.2814], ["F", "8h", 0.206, 0.206, 0]], "relaxed_in": "r²SCAN", "starting_structure": "a calculated one, made by putting other elements into a structure from the Materials Project or the Crystallography Open Database and relaxing it with the learned potential PET-OMat"}, "values": {"band_gap_eV": 3.49, "gap_type": "direct", "valence_top_at": "zone-boundary point k = (0, 0, 1)", "conduction_bottom_at": "zone-boundary point k = (0, 0, 1)", "least_direct_gap_eV": 3.49, "band_gap_with_spin_orbit_eV": 3.35, "least_direct_gap_with_spin_orbit_eV": 3.35}, "ground_state": {"method": "r²SCAN", "program": "dft", "energy_above_hull_meV_per_atom": 27, "band_gap_eV": 2.26, "band_gap_with_spin_orbit_eV": 2.06, "magnetic_order": "none"}, "run_times": {"this_property": ["HSE06 single point with band energies, 2 runs (9 atoms): 5 s (3×3×3 k-mesh, bands at 1 k-point) and 26 s (75 k-points, bands at 4 k-points) on 16 vCPUs.", "HSE06+SOC single point with band energies (9 atoms, 3×3×3 k-mesh, bands at 1 k-point): 19 s on 16 vCPUs (AMD EPYC).", "Together these used 13 vCPU-minutes."]}}